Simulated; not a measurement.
{"formula": "Hg2As3Br", "space_group": "C2/c", "property": "large polarons", "method": {"name": "r²SCAN+rVV10, by Fröhlich's model and Feynman's solution of it, from the band masses, the Born charges and the vibrations at Γ, with the response to a field in r²SCAN", "program": "dft", "known_error": "In our tests on six simple semiconductors and halides, the electrons' coupling lay within 20% of the value that follows from measurements in five (listed by Devreese, arXiv:cond-mat/0004497) and was half of it in CuCl (whose measured phonon we took from memory), and holes, edges of d or f bands and compounds of Pb, Bi or Po weren't tested."}, "notes": ["Spin–orbit coupling is left out. Where an edge is made of the levels of Hg or As or Br, other than s levels, it can change that carrier's mass severalfold, and the other values change with the mass.", "Masses are in electron masses, at the polar phonons' energy from each band edge, and α is the Fröhlich coupling. The model leaves out short-range forces, which can trap a carrier whatever its α.", "Here k is in the reciprocal vectors of the cell that is given.", "The remaining notes are on the crystal's structure and ground state.", "Without spin–orbit coupling, a narrow gap in r²SCAN+rVV10 of a compound of Sb, Te, Hg or Tl can be too wide as well as too narrow."], "caution": "Some of these results are doubtful; see the notes after them.", "structure": {"cell": {"a": 8.121, "b": 9.32, "c": 8.171, "beta": 99.25}, "sites": [["Hg", "8f", 0.2213, 0.1321, 0.1538], ["As", "4e", 0, 0.295, 0.25], ["As", "8f", 0.1292, 0.4387, 0.4855], ["Br", "4e", 0, 0.8653, 0.25]], "relaxed_in": "r²SCAN+rVV10", "starting_structure": "a calculated one from the Materials Project"}, "values": {"electron_frohlich_coupling": null, "electron_polaron_binding_meV": null, "electron_polaron_mass_m_e": null, "hole_frohlich_coupling": 1.07, "hole_polaron_binding_meV": 12, "hole_polaron_mass_m_e": 0.86, "mean_longitudinal_polar_phonon_meV": 11}, "ground_state": {"method": "r²SCAN+rVV10", "program": "dft", "energy_above_hull_meV_per_atom": 0, "magnetic_order": "none"}, "notes_on_the_results": {"notes": ["ε∞ is 11.70 and ε₀ is 19.4, and 1/ε∞ − 1/ε₀, as a mean over directions, is 0.0341. The longitudinal polar modes that screen most lie between 8 and 12 meV.", "Electrons, at a point near k = (0, 0.56, 0): the conductivity mass is 0.36, and α uses ⟨√m⟩² = 0.37. Summed over the polar modes, α is 0.72, and with a mean phonon of 11 meV the length √(ħ/2mω) is 30.2 Å. The polaron is bound by 8.1 meV, and its mass is 0.42. With the band's anisotropy, the coupling adds to the polaron's mass, to first order, as α = 0.80 would in a round band. None of these numbers for the electrons counts as a value, since in r²SCAN+rVV10 another valley at a point near k = (0.53, 0, 0.36), or a flat stretch of the band, lies within 0.05 eV of their edge, and the model leaves that out.", "Holes, at a point near k = (0.07, 0.94, 0.32): the conductivity mass is 0.67, and α uses ⟨√m⟩² = 0.83. Summed over the polar modes, α is 1.07, and with a mean phonon of 11 meV the length √(ħ/2mω) is 20.2 Å. The polaron is bound by 12.1 meV, and its mass is 0.86. With the band's anisotropy, the coupling adds to the polaron's mass, to first order, as α = 1.36 would in a round band. By direction and band, the masses run from about 0.35 to 2.7 or more, so one mass stands for them only roughly. Another valley at the zone-boundary point k = (0.5, 0.5, 0), 0.12 eV further from the gap, is left out.", "Each band within 0.12 eV of an edge is calculated out to 0.4 Å⁻¹ from it, and interpolated smoothly between the calculated directions. The conductivity mass is from the carriers' mean squared speed in those bands, by Boltzmann's weights. Their kT is set to two fifths of the phonons' energy, so that a parabolic band's current would be carried at that energy.", "For the coupling and the range of masses, a band is taken as a parabola in each direction, which understates α and the polaron's mass where it flattens further out. Where it doesn't reach the phonons' energy, the parabola is fitted where it comes nearest to that, and is rough. In the coupling, a split-off band counts by its Boltzmann factor at 300 K, or is left out if it's over 0.04 eV away and flat in some direction. A polaron's mass is the conductivity mass times the factor that Feynman's whole solution gives for the ellipsoid that best fits its band.", "With so narrow a calculated gap, ε∞ and a light band's mass can be far off, and the polarons' values with them.", "The remaining notes are on the crystal's structure and ground state.", "Learned potentials relaxed some other structures of this formula and put them higher, and DFT didn't calculate them, so one may still be lower."]}, "run_times": {"this_property": ["r²SCAN+rVV10 finite-difference Γ-point phonons with their ground state (12 atoms, 75 k-points): 90 s on 16 vCPUs (AMD EPYC).", "r²SCAN DFPT permittivity and Born charges with their ground state (12 atoms, 75 k-points, further k-points of its own for the field's response): 1.8 min on 16 vCPUs (AMD EPYC).", "r²SCAN+rVV10 single point with band energies, 2 runs (12 atoms, 32 k-points): 12 s (bands at 197 k-points) and 29 s (bands at 393 k-points) on 16 vCPUs (AMD EPYC).", "r²SCAN+rVV10 single point with band energies, 6 runs (12 atoms, 32 k-points): from 7 s (bands at 1 k-point) to 16 s (bands at 27 k-points) on 4 vCPUs (Intel Xeon), summing to 75 s.", "Together these used 69 vCPU-minutes."]}}